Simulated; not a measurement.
{"material": "amorphous Ta₆₇Zn₃₃ oxide", "family": "optical oxide films and glasses", "design": {"base": "Ta", "second": "Zn", "second_percent": 33, "third": null, "third_percent": 0, "fourth": null, "fourth_percent": 0}, "nominal_atomic_percent": {"O": 66.72, "Ta": 22.3, "Zn": 10.98}, "method": "The learned potential PET-MAD-S 1.6 cooled 6 melts of about 99 atoms (starting temperature 3900 to 4400 K) at 87 to 98 K/ps, with its pressure corrected to DFT's, to 45% of their starting temperature, and then to 300 K in a few ps. r²SCAN+rVV10 then relaxed each glass's atoms and volume at 0 K. Springs kept the hot anions from pairing. So fast a quench leaves more disorder than a real glass has, and the composition may really crystallise or unmix. VASP then calculated the cells in r²SCAN+rVV10 at one k-point, without spin. A cell counts as relaxed if no force is over 0.15 eV/Å. A learned potential proposes how the ions follow a strain or a field, and directions in which it slides are pinned. That can leave one cell's modulus a fifth too high. The moduli are Voigt's averages, an upper bound. Neighbours are counted within 1.32 times the cation's usual distance to its three nearest anions, and their means are over the cations. The mean bond length averages each kind of bond's median. The formation energy is from the elements' crystals and molecules, whose runs had their own cutoff and k-meshes, with no correction. The electrons' responses are plain r²SCAN's. The spectrum is of independent electrons on a finer mesh, with the empty bands raised by HSE06's shift. Tauc's line is fitted where α is 30,000 to 200,000 per cm, and no gap is given where it ends well below the cells' lowest transitions. The index is at 633 nm, from ε∞ in a finite field, with that spectrum's dispersion.", "check_against_measurements": {"summary": "Against measurements on dense films and bulk glasses of oxides and oxynitrides, this method's mean error, and its root-mean-square error in a change, were: density 1% low and 5% (45 cases); Young's modulus 18% low and 21% (29 cases); index 1% high and 3% (34 cases); dielectric constant κ 3% low and 37% (76 cases); Tauc gap 13% low and 23% (31 cases, and 1 with no value). Over amorphous materials of all sorts, they were 1% high and 2% for 50 bond lengths, and 1% high and 13% for 53 coordination numbers. No formation energy or thermal conductivity was compared.", "properties": {"density": {"bar": "met", "least_change_taken_as_resolved": "12%"}, "Young's modulus": {"bar": "missed, with an error in a change of 21% (23% among films), against a bar of 11% and 64% for predicting no change", "least_change_taken_as_resolved": "26%"}, "refractive index": {"bar": "missed, with an error in a change of 4.1% among films, against a bar of 3.5% and 19% for predicting no change", "least_change_taken_as_resolved": "7%"}, "dielectric constant κ": {"bar": "missed, with an error in a change of 37% (45% among films), against a bar of 15% and 90% for predicting no change", "least_change_taken_as_resolved": "57%"}, "Tauc gap": {"bar": "missed, with an error in a change of 23%, against a bar of 9% and 39% for predicting no change", "least_change_taken_as_resolved": "26%"}, "mean bond length": {"bar": "missed, with an error in a change of 2.7% among films, against a bar of 2% and 22% for predicting no change", "least_change_taken_as_resolved": "4%"}, "mean coordination number": {"bar": "missed, with an error in a change of 13% (15% among films), against a bar of 10% and 69% for predicting no change", "least_change_taken_as_resolved": "17%"}}}, "density_g_per_cm3": {"mean": 7.361, "standard_error": 0.07, "cells": 6}, "youngs_modulus_gpa": {"mean": 95.515, "standard_error": 7.507, "cells": 6}, "refractive_index": {"mean": 2.077, "standard_error": 0.021, "cells": 4}, "static_dielectric_constant": {"mean": 17.528, "standard_error": 0.808, "cells": 4}, "tauc_gap_ev": {"mean": 4.708, "standard_error": 0.045, "cells": 4}, "mean_coordination": {"mean": 5.294, "standard_error": 0.046, "cells": 6}, "mean_bond_length_angstrom": {"mean": 1.968, "standard_error": 0.003, "cells": 6}, "formation_energy_ev_per_atom": {"mean": -2.715, "standard_error": 0.007, "cells": 6}, "reuss_lower_bound_on_youngs_modulus_gpa": 87.112, "neighbours": {"O": {"Ta": {"number": 1.886, "median_distance_angstrom": 1.955}, "Zn": {"number": 0.754, "median_distance_angstrom": 2.002}}, "Ta": {"O": {"number": 5.644, "median_distance_angstrom": 1.955}}, "Zn": {"O": {"number": 4.585, "median_distance_angstrom": 2.002}}}, "spectrum": {"note": "Near and below the gap it includes the defect states that so fast a quench leaves.", "photon_energy_ev": [3.7, 4.2, 4.7, 5.2, 5.7, 6.2, 6.7, 7.2, 7.7], "epsilon_2": [0.0, 0.0, 0.034, 0.584, 2.17, 4.132, 5.198, 5.515, 5.129]}, "notes_on_the_results": {"remarks": ["HSE06's highest filled and lowest empty levels at Γ, which may be a defect's, lie 4.73, 4.51, 4.85, 4.68 eV apart in the cells. It puts the six levels on each side of the gap 1.12 eV further apart, on average, than r²SCAN does.", "Tauc's line is fitted to the cells' mean r²SCAN spectrum of independent electrons, raised by that much, where α is 30,000 to 200,000 cm⁻¹. α first reaches 10,000 cm⁻¹ at 4.85 eV and 100,000 cm⁻¹ at 5.35 eV.", "The cells' own indices are 2.069, 2.052, 2.047, 2.139, and those cells' mean density is 7.322 g/cm³."]}, "run_times": ["melt and quench on the learned potential PET-MAD-S 1.6 (with VASP's single points, to correct its pressure), 6 runs (97 to 99 atoms): 3,902 to 11,885 s each on 4 vCPUs (AMD EPYC, Intel Xeon).", "r²SCAN+rVV10 relaxation in VASP, 6 runs (97 to 99 atoms): 878 to 3,043 s each on 16 vCPUs (AMD EPYC, Intel Xeon).", "r²SCAN response to a field in VASP, 4 runs (99 atoms): 1,173 to 2,442 s each on 16 vCPUs (AMD EPYC, Intel Xeon).", "r²SCAN+rVV10 force constants in VASP, 4 runs (99 atoms): 1,063 to 2,171 s each on 16 vCPUs (AMD EPYC, Intel Xeon).", "r²SCAN+rVV10 elastic constants in VASP, 6 runs (97 to 99 atoms): 1,846 to 2,845 s each on 16 vCPUs (AMD EPYC, Intel Xeon).", "HSE06 levels in VASP, 4 runs (99 atoms): 277 to 357 s each on 16 vCPUs (AMD EPYC).", "r²SCAN optical spectrum in VASP, 4 runs (99 atoms): 881 to 1,334 s each on 16 vCPUs (AMD EPYC, Intel Xeon)."]}